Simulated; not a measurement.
{"defect": "N in place of O", "place": "2.9 Å into the amorphous Al₂O₃ from interface 2, amorphous InGaZnO₄ over amorphous Al₂O₃", "stack": "amorphous Al₂O₃ on amorphous InGaZnO₄", "series": ["N on the O site in a stack of amorphous Al₂O₃ on amorphous InGaZnO₄, by its depth at interface 2, amorphous InGaZnO₄ over amorphous Al₂O₃"], "model": "The clean cell has 270 atoms and is 11.0 × 11.0 Å in the plane. It repeats 14 Å of amorphous InGaZnO₄ and 11 Å of amorphous Al₂O₃, with no vacuum. The periodic stack has 14 Å of amorphous InGaZnO₄ and 11 Å of amorphous Al₂O₃, with two abrupt interfaces and no hydrogen. Both glasses were melted and quenched together, with walls to keep their cations from mixing, on the learned potential NEP89, and then annealed on the learned potential PET-MAD, while a restraint kept the layers from polarising along the normal. This one was chosen from 8 that r²SCAN relaxed, by their energies, gaps, built-in fields and odd coordinations. r²SCAN aged it by keeping whichever of 630 local disturbances lowered it, and relaxed its atoms and its period at a fixed area. The disorder of so small a cell leaves a built-in field of about 0.4 V/nm in the amorphous InGaZnO₄, in r²SCAN. It is one model of many possible local structures.", "method": "Plane-wave PAW DFT in our DFT code, with waves that fade out about a cutoff of 510 eV and end at 561, the one k-point (¼, ¼, ¼) and 0.01 eV of Gaussian smearing. The meta-GGA r²SCAN and the screened hybrid HSE06 each relaxed all the atoms, at a fixed lattice. The learned potential PET-MAD, which knows no charge, relaxed 94 starts near this site and proposed 25 forms. Rough neutral single points, and then the relaxed states' orbitals, suggested which charges could be stable with the Fermi level between about 0.0 and 4.2 eV on HSE06's scale below. No charge past ±4 was tried, nor past ±2 in a cell that differs from the clean one only by an O atom or an added H. This case is an exception, as its search went on to +5. r²SCAN relaxed the likeliest forms, and some that were built by rule, with the charge +5, +4, +3, +2, +1, 0 or −1. In each charge that it held, it also relaxed any new form among the lowest two that another learned potential found from those forms and 32 or more distortions. That search had two rounds, whose starts and forms are counted together, repeats included. The second had more and other distortions, and handed up to twice as many forms to r²SCAN. In the end, in the model of the images, one Gaussian and its dipole were replaced, unless that gave a lower energy, by three Gaussian charges of either sign, at the defect's centre and 4 Å above and below it, which add up to its own and are fitted to the far atoms' potential. The forms were then ranked again. HSE06 relaxed the lowest of them and further starts, with the charge +5, +4, +3, +2, +1, 0 or −1. Each charge's lowest state was then solved again, in every functional, with a free spin and a search for lower electronic states. A charge counts only if it stays at the defect. Its periodic images are removed by this study's own solution of Komsa and Pasquarello's model, with a Gaussian charge and a fitted dipole between layers of calculated permittivity, lined up at the far atoms. As a check, HSE06 relaxed each state again in a cell of twice the area, without that search. A layer's band edges are calculated apart, in the same functional on a k-mesh, and lined up by the potential at its inner atoms. They are the bulk material's, and lack a thin layer's confinement, though a monolayer's are those of the lone sheet. A crystal's have r²SCAN's shift from spin–orbit coupling, which nothing else has, and a glass's lie in the tails of its bands. No energy has vibrations or temperature.", "known_errors": "Against 10 measured levels of dangling bonds at Si and SiC under SiO₂, HSE06 was 0.58 eV off on average (28% of the gap). That failed our check, as it did no better between like cases than predicting no change. On Si its +1/0 levels were on average 0.31 eV too low (28%), and its 0/−1 levels 0.13 eV too high (12%). On SiC those of a C adatom over a second-layer C, which may not be the measured centre, were 2.01 eV too high (62%). Against 46 measured levels of main-group defects in bulk crystals, placed in the middle of such stacks' channels, HSE06 gave a value for 43, and was 0.13 eV off on average (7% of the gap). That missed our marks, but beat predicting no change between like cases. Against 24 measured levels of transition metals placed likewise, HSE06 was 0.18 eV off on average (13% of the gap). That passed our check. Against 9 measured levels in insulators, which are less surely assigned, HSE06 gave a value for 7, and was 0.54 eV off on average (8% of the insulator's calculated gap), mostly too low. That missed our marks, but beat predicting no change between like cases. Against 36 measured valence offsets at insulators, HSE06 was 0.73 eV off on average (36% of their size), mostly too low. That missed our marks, but beat predicting no change between like cases. HSE06's isotropic hyperfine couplings were a median of 22% from 9 measured ones. That missed our marks, but beat predicting no change between like cases. This stack's HSE06 barrier for holes from amorphous InGaZnO₄ into amorphous Al₂O₃, as a mean over its interfaces, is 1.21 eV (127%) under one laboratory's measurement, and has the opposite sign, so which side's band edge is the higher is probably wrong here. A 4×4 k-mesh moved r²SCAN's formation energies of seven defects by up to 0.03 eV (about 1%) in a stack on Si that is 12 Å wide, and a Si vacancy's by 0.18 eV (about 5%) in one of 11 Å. The search for forms had one round unless the method says two, and it can miss a lower one, above all in a glass. After one round, a harder search put some charge over 0.1 eV lower in r²SCAN in 18 of 70 random defects, by 0.55 eV on average (19% of those formation energies) and up to 1.3. After two, a third round did so in 8 of 50 others, by 0.47 eV on average (23% of those formation energies) and up to 1.0. A state with fewer than two unpaired electrons had our DFT code's light search for lower electronic states, and its standard one lowered none of 180 such states. In 139 defects, VASP's r²SCAN levels on the same structures differed by 0.02 eV on average (0.8% of the first layer's HSE06 gap).", "notes": ["In HSE06 these atoms have left their sites in the clean stack, by up to 2.7 Å: in charge +5 and +4, N271, Zn46 and O252; in charge +3 and +2, N271 and Zn46. The energies and levels of such a charge include that rearrangement.", "In HSE06's charge +4 the stack has rebonded well beyond the defect, and an atom over 5 Å away has moved by over 1 Å. Its energy and levels include that rearrangement.", "In HSE06's charge +5, +4, +3 and +2 the atoms that have moved or rebonded reach nearly or right across the cell, so that form may need its own periodic images. ", "In HSE06 the far atoms' potential fits the model of charge +5, +4 and +2 poorly, so its correction is less sure.", "The defect may have further levels in its own layer's wider gap, since a charge whose orbital lies in the bands of amorphous InGaZnO₄ can't be kept on it here.", "A level within about 1 eV of an edge of amorphous Al₂O₃ may be that of a carrier which the glass traps by itself, beside the defect.", "In charge +5 it lies 1.5 Å into the amorphous Al₂O₃ from interface 2, amorphous InGaZnO₄ over amorphous Al₂O₃.", "In charge +4 it lies 1.7 Å into the amorphous Al₂O₃ from interface 2, amorphous InGaZnO₄ over amorphous Al₂O₃.", "In charge +3 it lies 1.5 Å into the amorphous Al₂O₃ from interface 2, amorphous InGaZnO₄ over amorphous Al₂O₃.", "In charge +2 it lies 1.3 Å into the amorphous Al₂O₃ from interface 2, amorphous InGaZnO₄ over amorphous Al₂O₃.", "In HSE06 the valence band of amorphous Al₂O₃ reaches into the gap of amorphous InGaZnO₄, to 0.23 eV, so a level or a Fermi level under that lies in that band."], "conventions": "Edges, levels and orbitals count from each functional's own valence edge of amorphous InGaZnO₄, where that layer comes nearest to the defect. A formation energy has the Fermi level there, and exchanges atoms with N₂ molecules and O₂ molecules. Atoms keep their numbers in the clean stack. The near atoms' places count from the defect's centre, with z across the layers. Each is at its periodic image nearest that, so a bond may cross the cell's edge. An IAO charge is an atom's charge in our DFT code's intrinsic atomic orbitals. A distortion includes any shift of whole layers against each other, which so small a cell can exaggerate.", "the_site_in_the_clean_stack_in_HSE06": {"atoms": [{"atom": "O124", "bonds_angstrom": ["Al 1.701", "Al 1.832", "Al 1.885"], "bond_angles_degrees": [94.1, 119.4, 134.8], "iao_charge": -0.91}]}, "band_edges_eV": {"HSE06": {"amorphous InGaZnO₄": {"valence": 0.0, "conduction": 2.62}, "amorphous Al₂O₃": {"valence": 0.23, "conduction": 5.67}}, "HISS": {"amorphous InGaZnO₄": {"valence": 0.0, "conduction": 3.55}, "amorphous Al₂O₃": {"valence": 0.17, "conduction": 6.67}}, "TASK": {"amorphous InGaZnO₄": {"valence": 0.0, "conduction": 2.47}, "amorphous Al₂O₃": {"valence": 0.13, "conduction": 6.25}}, "r²SCAN": {"amorphous InGaZnO₄": {"valence": 0.0, "conduction": 1.51}, "amorphous Al₂O₃": {"valence": 0.2, "conduction": 4.58}}}, "lowest held charges as the Fermi level rises through the gap of amorphous InGaZnO₄": {"HSE06": ["+5", "+4", "+2", "0", "−1"], "HISS": ["+5", "+4", "+2", "0", "−1"], "TASK": ["+5", "+4", "+3", "+1", "0", "−1"], "r²SCAN": ["+5", "+4", "+2", "0"]}, "charge_transition_levels": [{"charges": "+5/+4", "eV": {"HSE06": 0.84, "HISS": 1.17, "TASK": 0.18, "r²SCAN": 0.01}, "against amorphous InGaZnO₄": {"in the gap": ["HSE06", "HISS", "TASK", "r²SCAN"]}, "in_HSE06": {"both_charges_can_be_the_lowest": true, "mass_weighted_distortion_angstrom_root_u": 5.8, "note": "The two charges differ in their bonds, so the distortion and any relaxation energy include that rebonding, which may have a barrier.", "from the edges of amorphous InGaZnO₄, eV": {"over_valence": 0.84, "under_conduction": 1.78}, "from the edges of amorphous Al₂O₃, eV": {"over_valence": 0.61, "under_conduction": 4.83}, "at the fixed atoms of charge +5": {"vertical_level_eV": 2.56, "relaxation_energy_eV": 1.72}}}, {"charges": "+4/+3", "eV": {"HSE06": 1.88, "HISS": 2.43, "TASK": 0.19, "r²SCAN": 0.72}, "against amorphous InGaZnO₄": {"in the gap": ["HSE06", "HISS", "TASK", "r²SCAN"]}, "in_HSE06": {"both_charges_can_be_the_lowest": false, "mass_weighted_distortion_angstrom_root_u": 9.8, "note": "The two charges differ in their bonds, so the distortion and any relaxation energy include that rebonding, which may have a barrier.", "from the edges of amorphous InGaZnO₄, eV": {"over_valence": 1.88, "under_conduction": 0.74}, "from the edges of amorphous Al₂O₃, eV": {"over_valence": 1.65, "under_conduction": 3.79}}}, {"charges": "+4/+2", "eV": {"HSE06": 1.7, "HISS": 2.27, "TASK": 0.5, "r²SCAN": 0.68}, "against amorphous InGaZnO₄": {"in the gap": ["HSE06", "HISS", "TASK", "r²SCAN"]}, "in_HSE06": {"both_charges_can_be_the_lowest": true, "mass_weighted_distortion_angstrom_root_u": 11.4, "note": "The two charges differ in their bonds, so the distortion and any relaxation energy include that rebonding, which may have a barrier.", "from the edges of amorphous InGaZnO₄, eV": {"over_valence": 1.7, "under_conduction": 0.93}, "from the edges of amorphous Al₂O₃, eV": {"over_valence": 1.47, "under_conduction": 3.97}}}, {"charges": "+3/+2", "eV": {"HSE06": 1.51, "HISS": 2.11, "TASK": 0.81, "r²SCAN": 0.63}, "against amorphous InGaZnO₄": {"in the gap": ["HSE06", "HISS", "TASK", "r²SCAN"]}, "in_HSE06": {"both_charges_can_be_the_lowest": false, "mass_weighted_distortion_angstrom_root_u": 4.6, "note": "The two charges differ in their bonds, so the distortion and any relaxation energy include that rebonding, which may have a barrier.", "from the edges of amorphous InGaZnO₄, eV": {"over_valence": 1.51, "under_conduction": 1.11}, "from the edges of amorphous Al₂O₃, eV": {"over_valence": 1.28, "under_conduction": 4.16}, "at the fixed atoms of charge +2": {"vertical_level_eV": -0.21, "relaxation_energy_eV": 1.73}}}, {"charges": "+2/+1", "eV": {"HSE06": 2.13, "HISS": 2.89, "TASK": 0.72, "r²SCAN": 1.19}, "against amorphous InGaZnO₄": {"in the gap": ["HSE06", "HISS", "TASK", "r²SCAN"]}, "in_HSE06": {"both_charges_can_be_the_lowest": false, "mass_weighted_distortion_angstrom_root_u": 28.5, "note": "The two charges differ in their bonds, so the distortion and any relaxation energy include that rebonding, which may have a barrier.", "from the edges of amorphous InGaZnO₄, eV": {"over_valence": 2.13, "under_conduction": 0.5}, "from the edges of amorphous Al₂O₃, eV": {"over_valence": 1.89, "under_conduction": 3.54}}}, {"charges": "+2/0", "eV": {"HSE06": 2.09, "HISS": 2.73, "TASK": 0.88, "r²SCAN": 1.09}, "against amorphous InGaZnO₄": {"in the gap": ["HSE06", "HISS", "TASK", "r²SCAN"]}, "in_HSE06": {"both_charges_can_be_the_lowest": true, "mass_weighted_distortion_angstrom_root_u": 28.4, "note": "The two charges differ in their bonds, so the distortion and any relaxation energy include that rebonding, which may have a barrier.", "from the edges of amorphous InGaZnO₄, eV": {"over_valence": 2.09, "under_conduction": 0.53}, "from the edges of amorphous Al₂O₃, eV": {"over_valence": 1.86, "under_conduction": 3.58}}}, {"charges": "+1/0", "eV": {"HSE06": 2.06, "HISS": 2.57, "TASK": 1.04, "r²SCAN": 0.99}, "against amorphous InGaZnO₄": {"in the gap": ["HSE06", "HISS", "TASK", "r²SCAN"]}, "in_HSE06": {"both_charges_can_be_the_lowest": false, "mass_weighted_distortion_angstrom_root_u": 11.1, "note": "The two charges differ in their bonds, so the distortion and any relaxation energy include that rebonding, which may have a barrier.", "from the edges of amorphous InGaZnO₄, eV": {"over_valence": 2.06, "under_conduction": 0.56}, "from the edges of amorphous Al₂O₃, eV": {"over_valence": 1.83, "under_conduction": 3.61}, "eV in a cell of twice the area": 2.08}}, {"charges": "0/−1", "eV": {"HSE06": 2.37, "HISS": 3.03, "TASK": 1.52, "r²SCAN": 1.57}, "against amorphous InGaZnO₄": {"in the gap": ["HSE06", "HISS", "TASK"], "over the conduction edge": ["r²SCAN"]}, "in_HSE06": {"both_charges_can_be_the_lowest": true, "mass_weighted_distortion_angstrom_root_u": 4.0, "note": "The two charges differ in their bonds, so the distortion and any relaxation energy include that rebonding, which may have a barrier.", "from the edges of amorphous InGaZnO₄, eV": {"over_valence": 2.37, "under_conduction": 0.25}, "from the edges of amorphous Al₂O₃, eV": {"over_valence": 2.14, "under_conduction": 3.3}, "at the fixed atoms of charge 0": {"vertical_level_eV": 3.66, "relaxation_energy_eV": 1.3}, "at the fixed atoms of charge −1": {"vertical_level_eV": 0.94, "relaxation_energy_eV": 1.43}, "eV in a cell of twice the area": 2.39}}], "U = E(q+1) + E(q−1) − 2E(q), in eV, by q": {"+4": {"HSE06": 1.04, "HISS": 1.26, "TASK": 0.01, "r²SCAN": 0.71}, "+3": {"HSE06": -0.37, "HISS": -0.31, "TASK": 0.62, "r²SCAN": -0.09}, "+2": {"HSE06": 0.61, "HISS": 0.77, "TASK": -0.08, "r²SCAN": 0.56}, "+1": {"HSE06": -0.06, "HISS": -0.32, "TASK": 0.31, "r²SCAN": -0.2}, "0": {"HSE06": 0.31, "HISS": 0.46, "TASK": 0.48, "r²SCAN": 0.58}}, "charge_states": [{"charge": "+5", "formation_energy_eV": {"HSE06": -2.99, "HISS": -5.56, "r²SCAN": 1.85}, "in_HSE06": {"net_spin_moment_mu_B": 0, "atoms": [{"atom": "N271", "bonds_angstrom": {"O99": 1.209, "O252": 1.243, "Al187": 2.006}, "bond_angles_degrees": [114.6, 116.6, 128.3], "iao_charge": 0.37}, {"atom": "Ga17", "bonds_angstrom": {"O64": 1.814, "O243": 1.847, "O95": 1.857, "O238": 1.985}, "bond_angles_degrees": [91.3, 93.5, 105.3, 110.2, 125.0, 126.7], "iao_charge": 1.08, "iao_charge_in_the_clean_stack": 1.06}, {"atom": "O131", "bonds_angstrom": {"Ga19": 1.811, "Zn45": 1.88, "In22": 2.086}, "bond_angles_degrees": [107.1, 121.2, 128.2], "iao_charge": -0.95, "iao_charge_in_the_clean_stack": -0.95}, {"atom": "In22", "bonds_angstrom": {"O203": 2.009, "O64": 2.076, "O131": 2.086, "O231": 2.156, "O77": 2.456}, "iao_charge": 1.21, "iao_charge_in_the_clean_stack": 1.23}, {"atom": "O65", "bonds_angstrom": {"Ga19": 1.827, "Zn46": 1.923, "Zn55": 2.087, "In35": 2.219}, "bond_angles_degrees": [96.9, 97.0, 102.3, 110.1, 125.0, 127.3], "iao_charge": -1.0, "iao_charge_in_the_clean_stack": -0.95}, {"atom": "In37", "bonds_angstrom": {"O203": 2.072, "O261": 2.103, "O242": 2.139, "O68": 2.204, "O218": 2.285}, "iao_charge": 1.21, "iao_charge_in_the_clean_stack": 1.18}, {"atom": "O100", "bonds_angstrom": {"Ga15": 1.805, "Zn45": 2.073, "Zn57": 2.109}, "bond_angles_degrees": [98.8, 106.8, 132.6], "iao_charge": -1.03, "iao_charge_in_the_clean_stack": -1.0}, {"atom": "In39", "bonds_angstrom": {"O102": 2.057, "O70": 2.098, "O218": 2.124, "O261": 2.184, "O117": 2.191}, "iao_charge": 1.26, "iao_charge_in_the_clean_stack": 1.25}], "new_bonds_angstrom": {"In21–O72": 2.32, "In37–O218": 2.29, "In39–O117": 2.19, "Zn46–O77": 2.05, "Zn46–O231": 2.12, "Zn51–O232": 2.29, "Zn55–O65": 2.09, "O99–N271": 1.21, "O111–Al173": 1.83, "Al152–O207": 1.8, "Al162–O239": 1.87, "Al170–O222": 1.82, "Al187–O249": 1.77, "Al187–N271": 2.01, "O252–N271": 1.24}, "broken_bonds_angstrom": {"Ga17–O131": 2.63, "In22–O65": 3.46, "In37–O100": 3.06, "In39–O72": 3.3, "Zn46–O92": 3.95, "Zn46–O136": 3.49, "Zn51–O252": 3.21, "Zn55–O120": 2.31, "O97–Al187": 2.77, "O99–Al155": 2.68, "O99–Al187": 2.91, "O111–Al142": 2.95, "Al159–O249": 2.8, "Al162–O207": 2.71, "Al165–O222": 2.89, "Al170–O252": 3.47}, "largest_move_of_a_host_atom_angstrom": {"within 5 Å": 1.68, "beyond": 0.87}, "localised_orbitals": [{"eV": 1.66, "spin": "both", "filling": 0.0, "share_on_the_near_atoms": 0.97, "largest_shares": {"N271": 0.44, "O99": 0.26, "O252": 0.21}}], "included_correction_for_periodic_images_eV": 2.47, "near_atoms_angstrom": {"O111": [1.12, -0.56, -1.13], "Al173": [1.7, 0.29, 0.39], "O99": [-1.47, -0.51, 0.88], "Al190": [-0.04, 0.06, -2.25], "O120": [1.15, 0.25, 2.02], "O201": [-1.5, -0.73, -1.71], "N271": [-2.09, 0.43, 1.33], "Al152": [-1.36, -2.05, -0.58], "O235": [1.79, 1.95, -0.3], "O197": [-0.1, -2.65, 0.54], "O107": [-0.52, 1.7, -2.3], "O252": [-1.58, 1.01, 2.31], "Al144": [0.56, 2.64, -1.37], "Al155": [-0.15, 0.07, 3.13], "O108": [3.22, -0.48, 0.02], "Al142": [0.81, -3.47, -0.76], "O94": [-0.58, -1.62, 3.25], "Al187": [-3.95, 1.02, 0.87], "Zn55": [2.8, 0.05, 3.63], "Ga15": [-1.55, -0.21, 6.04], "O77": [-3.08, -1.04, 5.42], "O65": [4.36, -0.16, 5.01], "Zn46": [-5.03, -1.19, 4.8], "In35": [3.32, -1.55, 6.38], "Ga19": [4.77, 1.58, 5.39], "Zn45": [-3.25, 2.39, 6.3], "O100": [-2.05, 1.01, 7.27], "O238": [3.59, 2.18, 6.73], "O131": [-4.8, 1.33, 6.47], "In22": [-4.24, -0.41, 7.49], "O231": [5.44, -1.93, 6.72], "Zn57": [-0.95, 2.33, 8.49], "O203": [-3.01, -1.26, 8.83], "O68": [0.02, -0.74, 9.66], "Ga17": [4.57, 1.94, 8.44], "O95": [3.02, 1.89, 9.46], "In37": [-2.01, -0.03, 10.16], "O242": [-2.3, 2.08, 9.98], "O64": [5.5, 0.45, 8.9], "O243": [5.23, 3.66, 8.35], "O117": [-1.99, 0.72, -10.34], "O102": [-2.3, -1.96, -11.52], "O261": [-3.68, 0.01, 11.43], "O218": [-1.15, 0.61, 12.18], "In39": [-2.74, -0.08, -12.23], "O70": [-4.13, 1.49, -12.08]}}, "higher_forms_without_the_electronic_search": {"r²SCAN": [{"eV_higher": 0.04, "net_spin_moment_mu_B": 0, "new_bonds_angstrom": {"In25–O204": 2.5, "In37–O218": 2.28, "In39–O117": 2.2, "Zn44–O104": 2.26, "Zn46–O77": 2.04, "Zn46–O231": 2.09, "Zn55–O65": 2.05, "O99–N271": 1.25, "O111–Al173": 1.85, "O116–Al155": 1.98, "Al152–O207": 1.76, "Al162–O239": 1.89, "Al170–O222": 1.82, "Al187–O249": 1.78, "O252–N271": 1.25}, "broken_bonds_angstrom": {"In22–O65": 3.43, "In37–O100": 2.95, "In39–O72": 3.28, "Zn46–O92": 4.08, "Zn46–O136": 3.45, "Zn51–O252": 2.96, "O97–Al187": 2.8, "O99–Al152": 2.9, "O99–Al155": 3.64, "O111–Al142": 2.88, "Al159–O249": 2.78, "Al162–O207": 2.59, "Al165–O222": 2.97, "Al170–O252": 3.29}}]}}, {"charge": "+4", "formation_energy_eV": {"HSE06": -2.16, "HISS": -4.39, "r²SCAN": 1.87}, "in_HSE06": {"net_spin_moment_mu_B": 1, "atoms": [{"atom": "N271", "bonds_angstrom": {"O99": 1.311, "O252": 1.316, "Al187": 1.896}, "bond_angles_degrees": [108.7, 113.8, 132.1], "iao_charge": 0.11}, {"atom": "In22", "bonds_angstrom": {"O203": 2.011, "O64": 2.086, "O131": 2.088, "O231": 2.147, "O77": 2.412}, "iao_charge": 1.21, "iao_charge_in_the_clean_stack": 1.23}, {"atom": "O65", "bonds_angstrom": {"Ga19": 1.824, "Zn46": 1.911, "Zn55": 2.16, "In35": 2.219}, "bond_angles_degrees": [95.8, 97.0, 103.0, 109.6, 126.2, 127.2], "iao_charge": -1.0, "iao_charge_in_the_clean_stack": -0.95}, {"atom": "In37", "bonds_angstrom": {"O203": 2.07, "O261": 2.105, "O242": 2.133, "O68": 2.207, "O218": 2.283}, "iao_charge": 1.21, "iao_charge_in_the_clean_stack": 1.18}, {"atom": "O100", "bonds_angstrom": {"Ga15": 1.807, "Zn45": 2.055, "Zn57": 2.063}, "bond_angles_degrees": [100.6, 106.4, 136.4], "iao_charge": -1.05, "iao_charge_in_the_clean_stack": -1.0}, {"atom": "In39", "bonds_angstrom": {"O102": 2.059, "O70": 2.1, "O218": 2.121, "O261": 2.176, "O117": 2.188}, "iao_charge": 1.25, "iao_charge_in_the_clean_stack": 1.25}, {"atom": "O72", "bonds_angstrom": {"Ga1": 1.852, "Ga2": 1.883, "In21": 2.323}, "bond_angles_degrees": [110.8, 112.9, 116.5], "iao_charge": -0.79, "iao_charge_in_the_clean_stack": -0.8}, {"atom": "Zn46", "bonds_angstrom": {"O65": 1.911, "O114": 1.921, "O77": 2.057, "O231": 2.145}, "bond_angles_degrees": [83.1, 86.6, 88.6, 126.4, 132.6, 135.3], "iao_charge": 1.54, "iao_charge_in_the_clean_stack": 1.54}], "new_bonds_angstrom": {"In21–O72": 2.32, "In37–O218": 2.28, "In39–O117": 2.19, "Zn44–O104": 2.29, "Zn46–O77": 2.06, "Zn46–O231": 2.14, "Zn55–O65": 2.16, "O99–N271": 1.31, "O111–Al173": 1.84, "Al152–O207": 1.88, "Al162–O239": 1.87, "Al170–O222": 1.83, "Al187–O249": 1.78, "Al187–N271": 1.9, "O252–N271": 1.32}, "broken_bonds_angstrom": {"In22–O65": 3.45, "In37–O100": 3.16, "In39–O72": 3.31, "Zn46–O92": 3.99, "Zn46–O136": 3.47, "Zn51–O252": 2.87, "O97–Al187": 2.81, "O99–Al155": 2.29, "O99–Al187": 2.94, "O111–Al142": 2.92, "Al159–O249": 2.78, "Al162–O207": 2.81, "Al165–O222": 2.94, "Al170–O252": 3.19}, "largest_move_of_a_host_atom_angstrom": {"within 5 Å": 1.49, "beyond": 1.65}, "hirshfeld_spins": {"N271": 0.51, "O252": 0.2, "O99": 0.19}, "hyperfine_couplings_MHz": [{"atom": "N271", "isotope": "N-14", "isotropic": 39.0, "principal_values": [2.6, 3.9, 110.5]}, {"atom": "O252", "isotope": "O-17", "isotropic": -23.1, "principal_values": [-97.1, 12.5, 15.3]}, {"atom": "O99", "isotope": "O-17", "isotropic": -20.4, "principal_values": [-89.2, 12.7, 15.2]}, {"atom": "Al187", "isotope": "Al-27", "isotropic": -1.8, "principal_values": [-5.4, -4.5, 4.5]}], "localised_orbitals": [{"eV": 0.09, "spin": "up", "filling": 1.0, "share_on_the_near_atoms": 0.95, "largest_shares": {"N271": 0.41, "O252": 0.23, "O99": 0.22}}, {"eV": 3.48, "spin": "down", "filling": 0.0, "share_on_the_near_atoms": 0.91, "largest_shares": {"N271": 0.47, "O252": 0.18, "O99": 0.16}}], "included_correction_for_periodic_images_eV": 1.55, "near_atoms_angstrom": {"O111": [1.11, -0.57, -1.13], "O99": [-1.31, -0.56, 0.93], "Al173": [1.68, 0.26, 0.41], "Al190": [-0.07, 0.07, -2.24], "Al152": [-1.33, -1.9, -0.44], "N271": [-2.0, 0.54, 1.13], "O201": [-1.54, -0.68, -1.69], "O120": [1.22, 0.16, 2.06], "O235": [1.75, 1.93, -0.28], "O197": [-0.08, -2.69, 0.59], "O252": [-1.46, 1.2, 2.13], "Al155": [-0.3, 0.03, 2.9], "O107": [-0.52, 1.72, -2.31], "Al144": [0.53, 2.65, -1.35], "O108": [3.21, -0.49, 0.01], "Al142": [0.79, -3.45, -0.75], "O94": [-0.57, -1.67, 3.28], "Al187": [-3.83, 0.96, 0.84], "Zn55": [2.75, 0.05, 3.6], "O114": [-4.33, -2.2, 3.31], "Ga15": [-1.52, -0.17, 5.94], "O77": [-3.08, -1.02, 5.43], "O65": [4.38, -0.15, 5.0], "Zn46": [-5.03, -1.18, 4.78], "In35": [3.33, -1.56, 6.37], "Ga19": [4.82, 1.58, 5.37], "Zn45": [-3.22, 2.39, 6.31], "O100": [-1.95, 1.05, 7.21], "O131": [-4.78, 1.34, 6.51], "In22": [-4.22, -0.43, 7.47], "Zn57": [-0.92, 2.3, 8.49], "O231": [5.45, -1.94, 6.72], "O203": [-2.98, -1.25, 8.82], "O68": [0.03, -0.75, 9.65], "In37": [-1.99, -0.04, 10.17], "O242": [-2.29, 2.06, 9.98], "O64": [-5.44, 0.44, 8.92], "O117": [-1.99, 0.71, -10.33], "In21": [-3.2, -3.2, 9.63], "Ga1": [-0.05, -2.29, 10.69], "O72": [-1.79, -2.45, 11.32], "O102": [-2.3, -1.96, -11.52], "O261": [-3.67, 0.01, 11.45], "O218": [-1.15, 0.61, 12.19], "In39": [-2.74, -0.08, -12.22], "O70": [-4.13, 1.49, -12.08], "Ga2": [-2.02, -3.39, -12.7]}}, "higher_forms_without_the_electronic_search": {"r²SCAN": [{"eV_higher": 0.88, "net_spin_moment_mu_B": 1, "new_bonds_angstrom": {"In37–O218": 2.29, "In39–O117": 2.19, "Zn46–O77": 2.07, "Zn46–O231": 2.13, "Zn55–O65": 2.16, "O99–N271": 1.24, "O111–Al173": 1.83, "Al152–O207": 1.81, "Al162–O239": 1.97, "Al187–O249": 1.78, "Al187–N271": 1.88}, "broken_bonds_angstrom": {"Ga17–O131": 2.68, "In22–O65": 3.4, "In37–O100": 3.0, "In39–O72": 3.28, "Zn46–O92": 3.93, "Zn46–O136": 3.44, "O97–Al187": 2.83, "O99–Al155": 2.54, "O99–Al187": 2.89, "O111–Al142": 2.96, "Al159–O249": 2.68, "Al162–O207": 2.93, "Al165–O222": 2.73}}]}}, {"charge": "+3", "formation_energy_eV": {"HSE06": -0.27, "HISS": -1.96, "r²SCAN": 2.59}, "in_HSE06": {"net_spin_moment_mu_B": 2, "atoms": [{"atom": "N271", "bonds_angstrom": {"O99": 1.223, "Al187": 1.876}, "bond_angles_degrees": [137.1], "iao_charge": -0.12}, {"atom": "O99", "bonds_angstrom": {"N271": 1.223, "Al152": 2.178}, "bond_angles_degrees": [122.5], "iao_charge": -0.2, "iao_charge_in_the_clean_stack": -0.88}, {"atom": "In22", "bonds_angstrom": {"O203": 2.019, "O64": 2.084, "O131": 2.109, "O231": 2.167, "O77": 2.377}, "iao_charge": 1.2, "iao_charge_in_the_clean_stack": 1.23}, {"atom": "O65", "bonds_angstrom": {"Ga19": 1.822, "Zn46": 1.906, "Zn55": 2.154, "In35": 2.23}, "bond_angles_degrees": [95.4, 96.4, 103.1, 111.1, 125.4, 126.9], "iao_charge": -1.0, "iao_charge_in_the_clean_stack": -0.95}, {"atom": "In37", "bonds_angstrom": {"O203": 2.065, "O261": 2.112, "O242": 2.128, "O68": 2.202, "O218": 2.296}, "iao_charge": 1.21, "iao_charge_in_the_clean_stack": 1.18}, {"atom": "O100", "bonds_angstrom": {"Ga15": 1.809, "Zn57": 2.067, "Zn45": 2.071}, "bond_angles_degrees": [99.2, 103.8, 131.8], "iao_charge": -1.03, "iao_charge_in_the_clean_stack": -1.0}, {"atom": "In39", "bonds_angstrom": {"O102": 2.062, "O70": 2.101, "O218": 2.119, "O261": 2.174, "O117": 2.197}, "iao_charge": 1.25, "iao_charge_in_the_clean_stack": 1.25}, {"atom": "O72", "bonds_angstrom": {"Ga1": 1.849, "Ga2": 1.879, "In21": 2.333}, "bond_angles_degrees": [110.7, 113.3, 116.6], "iao_charge": -0.79, "iao_charge_in_the_clean_stack": -0.8}], "new_bonds_angstrom": {"In21–O72": 2.33, "In37–O218": 2.3, "In39–O117": 2.2, "Zn44–O104": 2.27, "Zn46–O77": 2.04, "Zn46–O231": 2.14, "Zn55–O65": 2.15, "O99–N271": 1.22, "O111–Al173": 1.83, "Al152–O207": 1.81, "Al162–O239": 1.98, "Al187–O249": 1.79, "Al187–N271": 1.88}, "broken_bonds_angstrom": {"In22–O65": 3.43, "In37–O100": 3.04, "In39–O72": 3.3, "Zn46–O92": 3.98, "Zn46–O136": 3.48, "O97–Al187": 2.74, "O99–Al155": 2.59, "O99–Al187": 2.89, "O111–Al142": 2.96, "Al159–O249": 2.65, "Al162–O207": 2.92, "Al165–O222": 2.69}, "largest_move_of_a_host_atom_angstrom": {"within 5 Å": 1.68, "beyond": 0.87}, "hirshfeld_spins": {"N271": 1.08, "O99": 0.65}, "hyperfine_couplings_MHz": [{"atom": "O99", "isotope": "O-17", "isotropic": -32.7, "principal_values": [-80.1, -46.6, 28.6]}, {"atom": "N271", "isotope": "N-14", "isotropic": 30.2, "principal_values": [-3.4, 41.3, 52.8]}, {"atom": "Al187", "isotope": "Al-27", "isotropic": 38.6, "principal_values": [32.7, 34.8, 48.3]}, {"atom": "Al152", "isotope": "Al-27", "isotropic": 6.5, "principal_values": [4.6, 4.7, 10.2]}], "localised_orbitals": [{"eV": -0.51, "spin": "up", "filling": 1.0, "share_on_the_near_atoms": 0.66, "largest_shares": {"N271": 0.34, "O99": 0.2}}, {"eV": 3.26, "spin": "down", "filling": 0.0, "share_on_the_near_atoms": 0.94, "largest_shares": {"N271": 0.47, "O99": 0.32}}, {"eV": 3.64, "spin": "down", "filling": 0.0, "share_on_the_near_atoms": 0.85, "largest_shares": {"N271": 0.5, "O99": 0.22}}], "included_correction_for_periodic_images_eV": 0.84, "near_atoms_angstrom": {"O99": [-1.25, -0.24, 0.72], "O111": [1.12, -0.59, -1.15], "Al173": [1.68, 0.21, 0.4], "Al190": [-0.05, 0.04, -2.26], "O201": [-1.52, -0.72, -1.74], "O120": [1.29, -0.01, 2.05], "Al152": [-1.32, -2.0, -0.56], "N271": [-2.23, 0.17, 1.33], "O235": [1.76, 1.89, -0.27], "O197": [-0.09, -2.62, 0.55], "O107": [-0.51, 1.69, -2.33], "Al144": [0.52, 2.6, -1.32], "Al155": [-0.15, 0.32, 2.99], "O252": [-0.49, 1.98, 2.49], "O108": [3.22, -0.5, -0.01], "O94": [-0.63, -1.46, 3.18], "Al142": [0.79, -3.5, -0.73], "Al187": [-3.87, 0.98, 0.92], "Zn55": [2.77, 0.03, 3.6], "Ga15": [-1.56, -0.13, 6.02], "O77": [-3.12, -0.96, 5.46], "O65": [4.37, -0.12, 5.03], "Zn46": [-5.05, -1.16, 4.82], "In35": [3.31, -1.53, 6.39], "Ga19": [4.78, 1.63, 5.38], "Zn45": [-3.23, 2.42, 6.29], "O100": [-2.05, 1.05, 7.3], "O131": [-4.85, 1.44, 6.58], "In22": [-4.23, -0.37, 7.47], "Zn57": [-0.96, 2.35, 8.47], "O231": [5.42, -1.9, 6.75], "O203": [-3.02, -1.24, 8.83], "O68": [0.01, -0.74, 9.65], "In37": [-2.01, -0.02, 10.15], "O242": [-2.3, 2.08, 10.0], "O64": [-5.44, 0.48, 8.94], "O117": [-1.98, 0.69, -10.32], "In21": [-3.22, -3.19, 9.61], "Ga1": [-0.07, -2.28, 10.7], "O72": [-1.8, -2.46, 11.32], "O102": [-2.31, -1.97, -11.52], "O261": [-3.67, 0.01, 11.45], "O218": [-1.15, 0.61, 12.19], "In39": [-2.74, -0.08, -12.23], "O70": [-4.13, 1.48, -12.07], "Ga2": [-2.03, -3.4, -12.71]}}, "higher_forms_without_the_electronic_search": {"r²SCAN": [{"eV_higher": 0.15, "net_spin_moment_mu_B": 2, "new_bonds_angstrom": {"In37–O218": 2.29, "In39–O117": 2.2, "Zn44–O104": 2.25, "Zn46–O77": 2.05, "Zn46–O231": 2.13, "Zn55–O65": 2.15, "O99–N271": 1.26, "O111–Al173": 1.84, "Al152–O207": 1.82, "Al152–N271": 2.21, "Al162–O239": 1.98, "Al187–O249": 1.79}, "broken_bonds_angstrom": {"In22–O65": 3.41, "In37–O100": 2.99, "In39–O72": 3.28, "Zn46–O92": 3.97, "Zn46–O136": 3.46, "O97–Al187": 2.76, "O99–Al152": 3.11, "O99–Al155": 2.69, "O111–Al142": 2.95, "Al159–O249": 2.66, "Al162–O207": 2.94, "Al165–O222": 2.71}}, {"eV_higher": 0.42, "net_spin_moment_mu_B": 0, "new_bonds_angstrom": {"In37–O218": 2.3, "In39–O117": 2.2, "Zn44–O104": 2.24, "Zn46–O77": 2.04, "Zn46–O231": 2.14, "Zn55–O65": 2.23, "O99–N271": 1.25, "O111–Al173": 1.83, "Al152–O207": 1.81, "Al155–N271": 2.05, "Al162–O239": 1.97, "Al187–O249": 1.82, "Al187–N271": 1.97}, "broken_bonds_angstrom": {"In22–O65": 3.43, "In37–O100": 3.03, "In39–O72": 3.28, "Zn46–O92": 3.94, "Zn46–O136": 3.49, "O97–Al187": 2.7, "O99–Al155": 2.81, "O99–Al187": 2.31, "O111–Al142": 2.95, "Al159–O249": 2.7, "Al162–O207": 2.87, "Al165–O222": 2.65}}, {"eV_higher": 0.53, "net_spin_moment_mu_B": 2, "new_bonds_angstrom": {"O82–Al176": 2.06, "O99–N271": 1.27, "O111–Al173": 1.82, "Al146–O213": 2.14, "Al152–O207": 1.87, "Al152–N271": 2.28, "Al187–O249": 1.99}, "broken_bonds_angstrom": {"O82–Al149": 2.67, "O99–Al152": 3.31, "O99–Al155": 2.54, "O111–Al142": 3.0, "Al159–O249": 2.46}}, {"eV_higher": 0.73, "net_spin_moment_mu_B": 0, "new_bonds_angstrom": {"In25–O204": 2.49, "In37–O218": 2.29, "In39–O117": 2.19, "Zn44–O104": 2.24, "Zn46–O77": 2.05, "Zn46–O231": 2.13, "Zn55–O65": 2.16, "O99–N271": 1.25, "O111–Al173": 1.84, "Al152–O207": 1.85, "Al162–O239": 1.96, "Al187–O249": 1.78, "Al187–N271": 1.96}, "broken_bonds_angstrom": {"In22–O65": 3.41, "In37–O100": 2.98, "In39–O72": 3.28, "Zn46–O92": 3.99, "Zn46–O136": 3.49, "O97–Al187": 2.81, "O99–Al152": 3.39, "O99–Al187": 2.38, "O111–Al142": 2.91, "Al159–O249": 2.7, "Al162–O207": 2.96, "Al165–O222": 2.73}}, {"eV_higher": 0.81, "net_spin_moment_mu_B": 0, "new_bonds_angstrom": {"In25–O204": 2.49, "In37–O218": 2.29, "In39–O117": 2.19, "Zn44–O104": 2.25, "Zn46–O77": 2.05, "Zn46–O231": 2.13, "Zn55–O65": 2.16, "O99–N271": 1.25, "O111–Al173": 1.84, "Al152–O207": 1.88, "Al152–N271": 2.23, "Al155–N271": 2.05, "Al162–O239": 1.95, "Al187–O249": 1.77}, "broken_bonds_angstrom": {"In22–O65": 3.42, "In37–O100": 3.06, "In39–O72": 3.29, "Zn46–O92": 3.97, "Zn46–O136": 3.47, "O97–Al187": 2.82, "O99–Al152": 3.04, "O99–Al155": 2.57, "O111–Al142": 2.95, "Al159–O249": 2.75, "Al162–O207": 3.01, "Al165–O222": 2.67}}, {"eV_higher": 0.89, "net_spin_moment_mu_B": 0, "new_bonds_angstrom": {"In25–O204": 2.5, "In37–O218": 2.28, "In39–O117": 2.19, "Zn44–O104": 2.26, "Zn46–O77": 2.06, "Zn46–O231": 2.16, "Zn55–O65": 2.25, "O99–N271": 1.49, "O111–Al173": 1.84, "Al152–O207": 1.98, "Al162–O239": 1.89, "Al170–O222": 1.88, "Al187–O249": 1.83, "Al187–N271": 1.9, "O252–N271": 1.46}, "broken_bonds_angstrom": {"In22–O65": 3.43, "In37–O100": 3.13, "In39–O72": 3.29, "Zn46–O92": 4.0, "Zn46–O136": 3.44, "Zn51–O252": 2.57, "O97–Al187": 2.76, "O99–Al187": 2.75, "O111–Al142": 2.89, "Al159–O249": 2.76, "Al162–O207": 2.84, "Al165–O222": 2.95, "Al170–O252": 2.76}}, {"eV_higher": 0.99, "net_spin_moment_mu_B": 0, "new_bonds_angstrom": {"In25–O204": 2.5, "In39–O117": 2.26, "Zn44–O104": 2.29, "Zn46–O77": 2.3, "Zn55–O65": 2.2, "O99–N271": 1.24, "O111–Al173": 1.86, "O116–Al155": 2.11, "Al152–O207": 1.84, "Al152–N271": 2.03, "Al162–O239": 1.99, "Al187–O249": 1.79}, "broken_bonds_angstrom": {"In22–O65": 3.02, "In39–O72": 3.18, "O97–Al187": 2.73, "O99–Al152": 2.96, "O99–Al155": 3.22, "O111–Al142": 2.88, "Al159–O249": 2.64, "Al162–O207": 2.92, "Al165–O222": 2.61}}, {"eV_higher": 1.4, "net_spin_moment_mu_B": 0, "new_bonds_angstrom": {"O82–Al176": 2.21, "O99–N271": 1.24, "O111–Al173": 1.87, "Al152–O207": 1.85, "Al152–N271": 2.05, "Al187–O249": 1.86}, "broken_bonds_angstrom": {"In22–O65": 2.79, "O82–Al149": 2.59, "O97–Al187": 2.38, "O99–Al152": 3.01, "O99–Al155": 3.06, "O111–Al142": 2.83, "Al159–O249": 2.6, "Al162–O207": 2.81}}, {"eV_higher": 2.61, "net_spin_moment_mu_B": 0, "new_bonds_angstrom": {"Ga16–O88": 2.1, "O107–N271": 1.42, "Al152–N271": 2.11, "Al173–N271": 1.88, "Al190–O211": 1.88, "Al190–N271": 2.08}, "broken_bonds_angstrom": {"O88–Al155": 2.78, "O107–Al188": 3.44, "Al145–O211": 2.78}}]}}, {"charge": "+2", "formation_energy_eV": {"HSE06": 1.24, "HISS": 0.15, "r²SCAN": 3.22}, "in_HSE06": {"net_spin_moment_mu_B": 1, "atoms": [{"atom": "N271", "bonds_angstrom": {"O99": 1.341, "Al187": 1.906, "Al155": 1.972}, "bond_angles_degrees": [90.8, 116.8, 150.0], "iao_charge": -0.36}, {"atom": "O99", "bonds_angstrom": {"N271": 1.341, "Al152": 1.91}, "bond_angles_degrees": [134.5], "iao_charge": -0.44, "iao_charge_in_the_clean_stack": -0.88}, {"atom": "In22", "bonds_angstrom": {"O203": 2.026, "O64": 2.096, "O131": 2.121, "O231": 2.164, "O77": 2.336}, "iao_charge": 1.2, "iao_charge_in_the_clean_stack": 1.23}, {"atom": "O65", "bonds_angstrom": {"Ga19": 1.812, "Zn46": 1.891, "In35": 2.204}, "bond_angles_degrees": [97.4, 112.2, 128.2], "iao_charge": -0.98, "iao_charge_in_the_clean_stack": -0.95}, {"atom": "In37", "bonds_angstrom": {"O203": 2.06, "O261": 2.113, "O242": 2.125, "O68": 2.198, "O218": 2.311}, "iao_charge": 1.21, "iao_charge_in_the_clean_stack": 1.18}, {"atom": "O100", "bonds_angstrom": {"Ga15": 1.814, "Zn57": 2.063, "Zn45": 2.072}, "bond_angles_degrees": [99.6, 102.7, 133.1], "iao_charge": -1.04, "iao_charge_in_the_clean_stack": -1.0}, {"atom": "In39", "bonds_angstrom": {"O102": 2.063, "O70": 2.1, "O218": 2.116, "O261": 2.174, "O117": 2.207}, "iao_charge": 1.25, "iao_charge_in_the_clean_stack": 1.25}, {"atom": "O72", "bonds_angstrom": {"Ga1": 1.85, "Ga2": 1.879, "In21": 2.354}, "bond_angles_degrees": [110.0, 113.4, 117.0], "iao_charge": -0.8, "iao_charge_in_the_clean_stack": -0.8}], "new_bonds_angstrom": {"In21–O72": 2.35, "In37–O218": 2.31, "In39–O117": 2.21, "Zn44–O104": 2.25, "Zn46–O77": 2.04, "Zn46–O231": 2.17, "O99–N271": 1.34, "O111–Al173": 1.84, "Al152–O207": 1.9, "Al155–N271": 1.97, "Al162–O239": 1.97, "Al187–O249": 1.83, "Al187–N271": 1.91}, "broken_bonds_angstrom": {"In22–O65": 3.4, "In37–O100": 3.08, "In39–O72": 3.3, "Zn46–O92": 3.96, "Zn46–O136": 3.43, "O97–Al187": 2.76, "O99–Al155": 2.4, "O99–Al187": 2.78, "O111–Al142": 2.91, "Al159–O249": 2.57, "Al162–O207": 2.93, "Al165–O222": 2.63}, "largest_move_of_a_host_atom_angstrom": {"within 5 Å": 1.66, "beyond": 0.87}, "hirshfeld_spins": {"N271": 0.59, "O99": 0.27}, "hyperfine_couplings_MHz": [{"atom": "O99", "isotope": "O-17", "isotropic": -32.6, "principal_values": [-130.9, 15.4, 17.6]}, {"atom": "N271", "isotope": "N-14", "isotropic": 27.8, "principal_values": [-7.9, -6.5, 98.0]}, {"atom": "Al187", "isotope": "Al-27", "isotropic": -24.4, "principal_values": [-26.9, -26.6, -19.7]}, {"atom": "Al152", "isotope": "Al-27", "isotropic": 19.4, "principal_values": [16.3, 16.4, 25.4]}], "localised_orbitals": [{"eV": 0.19, "spin": "up", "filling": 1.0, "share_on_the_near_atoms": 0.84, "largest_shares": {"N271": 0.31, "O99": 0.31, "O252": 0.07}}, {"eV": 0.24, "spin": "up", "filling": 1.0, "share_on_the_near_atoms": 0.95, "largest_shares": {"N271": 0.45, "O99": 0.36}}, {"eV": 0.48, "spin": "down", "filling": 1.0, "share_on_the_near_atoms": 0.93, "largest_shares": {"O99": 0.39, "N271": 0.31}}, {"eV": 3.84, "spin": "down", "filling": 0.0, "share_on_the_near_atoms": 0.74, "largest_shares": {"N271": 0.43, "O99": 0.19}}], "included_correction_for_periodic_images_eV": 0.28, "near_atoms_angstrom": {"O99": [-1.21, -0.28, 0.59], "Al173": [1.59, 0.16, 0.41], "O111": [1.11, -0.63, -1.18], "Al190": [-0.05, 0.02, -2.28], "Al152": [-1.33, -1.86, -0.48], "O120": [1.17, 0.0, 2.06], "O201": [-1.52, -0.75, -1.83], "N271": [-1.98, 0.27, 1.54], "O235": [1.73, 1.85, -0.28], "O197": [-0.1, -2.66, 0.57], "Al155": [-0.45, 0.34, 2.78], "O107": [-0.51, 1.68, -2.35], "Al144": [0.5, 2.59, -1.32], "O108": [3.18, -0.5, 0.03], "O252": [-0.29, 2.18, 2.55], "O94": [-0.68, -1.52, 3.16], "Al142": [0.76, -3.49, -0.74], "Al187": [-3.7, 0.9, 1.0], "Ga15": [-1.59, -0.1, 5.95], "O77": [-3.16, -0.96, 5.47], "O65": [4.37, -0.11, 5.05], "Zn46": [-5.08, -1.16, 4.8], "In35": [3.29, -1.52, 6.36], "Ga19": [4.76, 1.63, 5.36], "Zn45": [-3.24, 2.43, 6.27], "O100": [-2.05, 1.05, 7.27], "O131": [-4.88, 1.47, 6.6], "In22": [-4.24, -0.36, 7.46], "Zn57": [-0.96, 2.34, 8.46], "O231": [5.39, -1.9, 6.78], "O203": [-3.04, -1.23, 8.84], "O68": [0.01, -0.74, 9.65], "In37": [-2.01, -0.02, 10.15], "O242": [-2.29, 2.08, 10.0], "O64": [-5.4, 0.52, 8.96], "O117": [-1.96, 0.69, -10.29], "In21": [-3.22, -3.18, 9.6], "Ga1": [-0.07, -2.28, 10.69], "O72": [-1.8, -2.44, 11.32], "O102": [-2.3, -1.96, -11.5], "O261": [-3.66, 0.02, 11.46], "O218": [-1.15, 0.62, 12.2], "In39": [-2.72, -0.07, -12.21], "O70": [-4.12, 1.49, -12.06], "Ga2": [-2.03, -3.38, -12.71]}}, "higher_forms_without_the_electronic_search": {"r²SCAN": [{"eV_higher": 0.31, "net_spin_moment_mu_B": 1, "new_bonds_angstrom": {"In37–O218": 2.3, "In39–O117": 2.2, "Zn44–O104": 2.24, "Zn46–O77": 2.04, "Zn46–O231": 2.16, "Zn55–O65": 2.26, "O99–N271": 1.41, "O111–Al173": 1.83, "Al152–O207": 1.94, "Al152–N271": 2.03, "Al162–O239": 1.98, "Al187–O249": 1.85, "Al187–N271": 1.92}, "broken_bonds_angstrom": {"In22–O65": 3.4, "In37–O100": 3.0, "In39–O72": 3.28, "Zn46–O92": 3.99, "Zn46–O136": 3.46, "O97–Al187": 2.76, "O99–Al152": 3.22, "O111–Al142": 2.9, "Al159–O249": 2.62, "Al162–O207": 2.95, "Al165–O222": 2.67}}, {"eV_higher": 0.35, "net_spin_moment_mu_B": 1, "new_bonds_angstrom": {"In39–O117": 2.37, "O99–N271": 1.42, "O111–Al173": 1.87, "Al152–O207": 1.89, "Al152–N271": 2.0, "Al162–O239": 1.97, "Al173–N271": 2.31, "Al187–O249": 1.85}, "broken_bonds_angstrom": {"In39–O72": 3.07, "O97–Al187": 2.72, "O99–Al152": 2.97, "O111–Al142": 2.86, "Al159–O249": 2.47, "Al162–O207": 2.91, "Al165–O222": 2.53}}, {"eV_higher": 0.41, "net_spin_moment_mu_B": 1, "new_bonds_angstrom": {"In37–O218": 2.29, "In39–O117": 2.19, "Zn44–O104": 2.25, "Zn46–O77": 2.04, "Zn46–O231": 2.16, "Zn55–O65": 2.21, "O99–N271": 1.34, "O111–Al173": 1.84, "Al152–O207": 1.98, "Al152–N271": 2.01, "Al155–N271": 1.98, "Al162–O239": 1.97, "Al187–O249": 1.8}, "broken_bonds_angstrom": {"In22–O65": 3.41, "In37–O100": 3.06, "In39–O72": 3.29, "Zn46–O92": 4.02, "Zn46–O136": 3.45, "O97–Al187": 2.8, "O99–Al152": 2.77, "O99–Al155": 2.72, "O111–Al142": 2.94, "Al159–O249": 2.71, "Al162–O207": 3.02, "Al165–O222": 2.64}}, {"eV_higher": 0.69, "net_spin_moment_mu_B": 1, "new_bonds_angstrom": {"O82–Al176": 2.08, "O99–N271": 1.41, "O111–Al173": 1.84, "Al146–O213": 2.14, "Al152–N271": 1.93}, "broken_bonds_angstrom": {"O82–Al149": 2.64, "O99–Al152": 2.88, "O111–Al142": 2.94}}, {"eV_higher": 0.94, "net_spin_moment_mu_B": 1, "new_bonds_angstrom": {"O82–Al176": 2.11, "O111–N271": 1.41, "Al152–N271": 2.0, "Al173–N271": 1.88, "Al190–O211": 1.86, "Al190–N271": 2.11}, "broken_bonds_angstrom": {"O82–Al149": 2.62, "Al145–O211": 2.9}}, {"eV_higher": 1.17, "net_spin_moment_mu_B": 1, "new_bonds_angstrom": {"O82–Al176": 2.11, "O111–N271": 1.42, "Al152–N271": 2.2, "Al173–N271": 1.86, "Al190–N271": 1.98}, "broken_bonds_angstrom": {"O82–Al149": 2.64, "O111–Al142": 2.59}}]}}, {"charge": "+1", "formation_energy_eV": {"HSE06": 3.37, "HISS": 3.03, "r²SCAN": 4.41}, "in_HSE06": {"net_spin_moment_mu_B": 0, "atoms": [{"atom": "N271", "bonds_angstrom": {"O111": 1.531, "Al173": 1.805, "Al190": 1.864, "Al152": 1.947}, "bond_angles_degrees": [69.2, 97.1, 102.9, 113.1, 120.3, 134.8], "iao_charge": -0.69}, {"atom": "O82", "bonds_angstrom": {"Al172": 1.883, "Al153": 1.96, "Al171": 1.997, "Al176": 2.128}, "bond_angles_degrees": [86.8, 91.4, 92.9, 93.1, 95.6, 175.7], "iao_charge": -0.87, "iao_charge_in_the_clean_stack": -0.87}, {"atom": "Al149", "bonds_angstrom": {"O105": 1.73, "O204": 1.759, "O130": 1.765, "O134": 1.785}, "bond_angles_degrees": [91.1, 99.0, 108.6, 116.0, 117.7, 122.4], "iao_charge": 1.31, "iao_charge_in_the_clean_stack": 1.29}, {"atom": "Al145", "bonds_angstrom": {"O137": 1.761, "O199": 1.767, "O71": 1.777, "O219": 1.798}, "bond_angles_degrees": [86.0, 88.4, 101.3, 115.1, 128.2, 131.5], "iao_charge": 1.36, "iao_charge_in_the_clean_stack": 1.31}, {"atom": "O211", "bonds_angstrom": {"Al141": 1.776, "Al184": 1.882, "Al190": 1.936}, "bond_angles_degrees": [99.6, 101.9, 134.0], "iao_charge": -0.9, "iao_charge_in_the_clean_stack": -0.89}], "new_bonds_angstrom": {"O82–Al176": 2.13, "O111–N271": 1.53, "Al152–N271": 1.95, "Al173–N271": 1.8, "Al190–O211": 1.94, "Al190–N271": 1.86}, "broken_bonds_angstrom": {"O82–Al149": 2.58, "Al145–O211": 2.82}, "largest_move_of_a_host_atom_angstrom": {"within 5 Å": 0.57, "beyond": 0.35}, "localised_orbitals": [{"eV": 0.2, "spin": "both", "filling": 1.0, "share_on_the_near_atoms": 0.88, "largest_shares": {"N271": 0.45, "O111": 0.17}}], "included_correction_for_periodic_images_eV": 0.12, "near_atoms_angstrom": {"N271": [0.38, -0.5, -0.42], "Al173": [1.6, 0.44, 0.52], "Al152": [-1.36, -1.28, -0.01], "Al190": [0.03, -0.07, -2.2], "O99": [-1.83, 0.17, 1.22], "O111": [1.01, -1.53, -1.36], "O120": [1.19, 0.19, 2.16], "O201": [-1.52, -1.01, -1.8], "O235": [1.65, 2.07, -0.27], "Al155": [-0.51, 0.34, 2.69], "O107": [-0.67, 1.56, -2.26], "O197": [-0.39, -2.79, 0.55], "Al144": [0.3, 2.66, -1.35], "O108": [3.03, -0.4, -0.02], "O211": [1.83, 0.4, -2.74], "O252": [-0.43, 2.17, 2.55], "Al141": [2.8, -0.76, -1.8], "O94": [-0.72, -1.48, 3.06], "Al142": [0.67, -3.4, -0.83], "Al184": [1.54, 0.67, -4.58], "O219": [4.47, 0.09, -2.05], "Al145": [4.42, 1.27, -3.41], "Al176": [0.08, 3.99, -4.3], "O137": [3.24, 1.52, -4.7], "O71": [5.14, 2.48, -2.33], "O199": [-5.42, 0.2, -4.21], "Al172": [0.36, 2.19, -6.65], "Al171": [-2.18, 3.27, -6.12], "O82": [-0.32, 3.93, -6.38], "Al153": [1.46, 4.71, -6.64], "O204": [0.0, 2.29, -8.41], "O134": [-2.53, 3.56, -7.94], "Al149": [-1.01, 3.66, -8.86], "O105": [-0.36, 5.25, -9.09], "O130": [-1.08, 3.39, -10.6]}}, "change of HSE06's formation energy in a cell of twice the area, eV": -0.06, "higher_forms_without_the_electronic_search": {"HSE06": [{"eV_higher": 0.1, "net_spin_moment_mu_B": 0, "new_bonds_angstrom": {"O82–Al176": 2.12, "O111–N271": 1.55, "Al152–N271": 2.0, "Al173–N271": 1.81, "Al190–N271": 1.83}, "broken_bonds_angstrom": {"O82–Al149": 2.59}}], "r²SCAN": [{"eV_higher": 0.06, "net_spin_moment_mu_B": 0, "new_bonds_angstrom": {"O82–Al176": 2.15, "O111–N271": 1.6, "Al152–N271": 1.99, "Al173–N271": 1.81, "Al190–N271": 1.83}, "broken_bonds_angstrom": {"O82–Al149": 2.57}}, {"eV_higher": 0.16, "net_spin_moment_mu_B": 0, "new_bonds_angstrom": {"O73–Al151": 1.96, "O82–Al176": 2.09, "O99–N271": 1.6, "O111–Al173": 1.79, "Al152–N271": 1.87, "Al187–N271": 1.93}, "broken_bonds_angstrom": {"Ga9–O89": 2.65, "O82–Al149": 2.69, "O99–Al152": 2.95, "O111–Al142": 2.91, "Al151–O233": 2.47}}, {"eV_higher": 0.2, "net_spin_moment_mu_B": 0, "new_bonds_angstrom": {"O82–Al176": 2.24, "O107–N271": 1.58, "Al152–N271": 2.0, "Al173–N271": 1.81, "Al190–N271": 1.88}, "broken_bonds_angstrom": {"O82–Al149": 2.57, "O107–Al188": 3.16}}, {"eV_higher": 0.45, "net_spin_moment_mu_B": 0, "new_bonds_angstrom": {"O82–Al176": 2.12, "O99–N271": 1.58, "O111–Al173": 1.88, "Al146–O213": 2.09, "Al152–N271": 1.85, "Al173–N271": 2.04}, "broken_bonds_angstrom": {"O82–Al149": 2.58, "O99–Al152": 2.74, "O111–Al142": 2.94}}, {"eV_higher": 0.71, "net_spin_moment_mu_B": 0, "new_bonds_angstrom": {"In28–O99": 2.46, "In37–O218": 2.31, "In39–O117": 2.2, "Zn44–O104": 2.24, "Zn46–O77": 2.04, "Zn46–O231": 2.16, "O99–N271": 1.6, "O111–Al173": 1.82, "Al152–N271": 1.9, "Al155–N271": 2.03, "Al162–O239": 1.97, "Al187–O249": 1.88, "Al187–N271": 1.91}, "broken_bonds_angstrom": {"In22–O65": 3.36, "In37–O100": 3.05, "In39–O72": 3.27, "Zn46–O92": 4.08, "Zn46–O136": 3.43, "O97–Al187": 2.9, "O99–Al152": 3.01, "O111–Al142": 2.85, "Al159–O249": 2.51, "Al162–O207": 3.03, "Al165–O222": 2.81}}, {"eV_higher": 0.79, "net_spin_moment_mu_B": 0, "new_bonds_angstrom": {"In39–O117": 2.44, "O99–N271": 1.6, "O111–Al173": 1.93, "Al146–O213": 2.17, "Al152–O207": 1.97, "Al152–N271": 1.96, "Al162–O239": 2.01, "Al173–N271": 1.98, "Al187–O249": 1.92}, "broken_bonds_angstrom": {"In39–O72": 3.01, "O97–Al187": 2.64, "O99–Al152": 2.89, "O111–Al142": 2.85, "Al159–O249": 2.36, "Al162–O207": 2.8}}, {"eV_higher": 1.12, "net_spin_moment_mu_B": 0, "new_bonds_angstrom": {"In37–O218": 2.31, "In39–O117": 2.21, "Zn44–O104": 2.27, "Zn46–O77": 2.05, "Zn46–O231": 2.24, "Zn55–O65": 2.3, "O99–N271": 1.61, "O111–Al173": 1.93, "Al146–O213": 2.17, "Al152–O207": 1.99, "Al152–N271": 1.95, "Al162–O239": 2.0, "Al173–N271": 2.02, "Al187–O249": 1.88}, "broken_bonds_angstrom": {"In22–O65": 3.36, "In37–O100": 3.07, "In39–O72": 3.27, "Zn46–O92": 3.93, "Zn46–O136": 3.29, "O97–Al187": 2.78, "O99–Al152": 2.87, "O111–Al142": 2.84, "Al159–O249": 2.45, "Al162–O207": 2.89, "Al165–O222": 2.58}}, {"eV_higher": 1.3, "net_spin_moment_mu_B": 0, "new_bonds_angstrom": {"O139–Al141": 2.15, "Al144–N271": 2.12, "Al162–O239": 2.07, "Al173–N271": 1.86, "Al190–O211": 1.87, "Al190–N271": 1.92, "O201–N271": 1.59}}]}}, {"charge": "0", "formation_energy_eV": {"HSE06": 5.43, "HISS": 5.6, "r²SCAN": 5.4}, "in_HSE06": {"net_spin_moment_mu_B": 1, "atoms": [{"atom": "N271", "bonds_angstrom": {"Al173": 1.841, "Al152": 2.001, "Al190": 2.004, "Al155": 2.057}, "bond_angles_degrees": [84.2, 84.5, 86.2, 108.2, 153.6, 166.2], "iao_charge": -0.76}, {"atom": "Zn49", "bonds_angstrom": {"O109": 1.897, "O94": 2.004, "O63": 2.027, "O88": 2.163}, "bond_angles_degrees": [78.9, 92.2, 114.4, 114.6, 118.1, 124.5], "iao_charge": 1.53, "iao_charge_in_the_clean_stack": 1.53}, {"atom": "O80", "bonds_angstrom": {"Al148": 1.852, "In26": 2.133, "In32": 2.196}, "bond_angles_degrees": [100.9, 103.4, 124.5], "iao_charge": -0.91, "iao_charge_in_the_clean_stack": -0.95}, {"atom": "O82", "bonds_angstrom": {"Al172": 1.877, "Al153": 1.981, "Al171": 2.018, "Al176": 2.09}, "bond_angles_degrees": [87.4, 91.2, 92.3, 93.5, 96.8, 176.3], "iao_charge": -0.87, "iao_charge_in_the_clean_stack": -0.87}, {"atom": "Al149", "bonds_angstrom": {"O105": 1.731, "O204": 1.755, "O130": 1.763, "O134": 1.784}, "bond_angles_degrees": [91.3, 98.5, 108.6, 116.1, 118.4, 121.9], "iao_charge": 1.31, "iao_charge_in_the_clean_stack": 1.29}, {"atom": "O88", "bonds_angstrom": {"Ga15": 1.845, "Zn51": 1.978, "Ga16": 2.1, "Zn49": 2.163}, "bond_angles_degrees": [88.7, 100.9, 104.1, 105.3, 122.4, 138.3], "iao_charge": -1.0, "iao_charge_in_the_clean_stack": -0.97}, {"atom": "Al155", "bonds_angstrom": {"O252": 1.779, "O120": 1.826, "O94": 1.858, "O99": 1.91, "N271": 2.057}, "iao_charge": 1.25, "iao_charge_in_the_clean_stack": 1.23}], "new_bonds_angstrom": {"Ga16–O88": 2.1, "Zn49–O88": 2.16, "O82–Al176": 2.09, "Al152–N271": 2.0, "Al155–N271": 2.06, "Al173–N271": 1.84, "Al187–O249": 2.19, "Al190–N271": 2.0}, "broken_bonds_angstrom": {"Zn49–O80": 2.4, "O82–Al149": 2.61, "O88–Al155": 3.29}, "largest_move_of_a_host_atom_angstrom": {"within 5 Å": 0.75, "beyond": 0.79}, "hirshfeld_spins": {"N271": 0.72}, "hyperfine_couplings_MHz": [{"atom": "N271", "isotope": "N-14", "isotropic": 24.0, "principal_values": [-15.3, -14.5, 101.8]}, {"atom": "O197", "isotope": "O-17", "isotropic": -13.2, "principal_values": [-29.3, -5.2, -5.2]}, {"atom": "O107", "isotope": "O-17", "isotropic": -10.1, "principal_values": [-19.8, -5.3, -5.2]}, {"atom": "Al173", "isotope": "Al-27", "isotropic": -11.1, "principal_values": [-14.5, -13.4, -5.4]}], "localised_orbitals": [{"eV": 3.27, "spin": "down", "filling": 0.0, "share_on_the_near_atoms": 0.96, "largest_shares": {"N271": 0.69}}], "included_correction_for_periodic_images_eV": -0.01, "near_atoms_angstrom": {"N271": [0.0, 0.0, 0.0], "Al173": [1.67, 0.59, 0.51], "Al152": [-1.52, -1.3, 0.01], "Al190": [-0.01, -0.2, -1.99], "Al155": [-0.47, 0.25, 1.99], "O99": [-2.19, 0.04, 1.17], "O120": [1.35, 0.24, 2.16], "O201": [-1.54, -1.06, -1.74], "O197": [-0.26, -2.55, 0.49], "O111": [1.12, -1.57, -1.84], "O107": [-0.53, 1.51, -2.19], "O235": [1.75, 2.14, -0.34], "O108": [2.98, -0.41, -0.07], "Al144": [0.35, 2.72, -1.34], "O252": [-0.56, 1.97, 2.43], "O94": [-0.68, -1.29, 3.01], "Al142": [0.71, -3.22, -0.98], "Al148": [0.05, -2.93, 2.26], "Zn49": [0.45, -1.33, 4.66], "Zn51": [-0.91, 2.28, 4.39], "O109": [2.32, -1.55, 4.46], "O88": [-0.16, 0.66, 5.24], "O80": [0.34, -3.63, 3.95], "Al176": [0.12, 3.99, -4.3], "In32": [2.53, -3.79, 3.95], "Ga15": [-1.56, -0.09, 6.17], "Ga16": [1.53, 1.46, 6.19], "O63": [-0.57, -1.72, 6.37], "In26": [-1.0, -5.28, 4.05], "Al172": [0.39, 2.19, -6.65], "Al171": [-2.16, 3.23, -6.07], "O82": [-0.29, 3.92, -6.35], "Al153": [1.5, 4.72, -6.64], "O204": [0.01, 2.29, -8.41], "O134": [-2.52, 3.55, -7.9], "Al149": [-1.01, 3.65, -8.84], "O105": [-0.36, 5.24, -9.07], "O130": [-1.08, 3.39, -10.58]}}, "change of HSE06's formation energy in a cell of twice the area, eV": -0.04, "higher_forms_without_the_electronic_search": {"HSE06": [{"eV_higher": 0.11, "net_spin_moment_mu_B": 1, "new_bonds_angstrom": {"O82–Al176": 2.15, "Al152–N271": 1.91, "Al173–N271": 1.78, "Al190–N271": 1.88}, "broken_bonds_angstrom": {"O82–Al149": 2.56}}], "r²SCAN": [{"eV_higher": 0.09, "net_spin_moment_mu_B": 1, "new_bonds_angstrom": {"Al152–N271": 1.91, "Al173–N271": 1.78, "Al190–N271": 1.88}}]}}, {"charge": "−1", "formation_energy_eV": {"HSE06": 7.8, "HISS": 8.63, "r²SCAN": 6.97}, "in_HSE06": {"net_spin_moment_mu_B": 0, "atoms": [{"atom": "N271", "bonds_angstrom": {"Al173": 1.778, "Al190": 1.926, "Al155": 1.941, "Al152": 1.943}, "bond_angles_degrees": [84.9, 85.4, 85.7, 105.8, 144.0, 168.8], "iao_charge": -1.17}, {"atom": "Zn49", "bonds_angstrom": {"O109": 1.901, "O94": 1.978, "O63": 2.057, "O88": 2.137}, "bond_angles_degrees": [78.5, 95.4, 115.1, 115.1, 119.0, 121.8], "iao_charge": 1.52, "iao_charge_in_the_clean_stack": 1.53}, {"atom": "O80", "bonds_angstrom": {"Al148": 1.859, "In26": 2.128, "In32": 2.18}, "bond_angles_degrees": [101.1, 103.3, 125.6], "iao_charge": -0.91, "iao_charge_in_the_clean_stack": -0.95}, {"atom": "O88", "bonds_angstrom": {"Ga15": 1.846, "Zn51": 1.984, "Ga16": 2.079, "Zn49": 2.137}, "bond_angles_degrees": [89.5, 102.2, 104.3, 104.9, 123.3, 135.4], "iao_charge": -1.0, "iao_charge_in_the_clean_stack": -0.97}, {"atom": "Al155", "bonds_angstrom": {"O252": 1.787, "O120": 1.849, "O99": 1.905, "N271": 1.941, "O94": 1.942}, "iao_charge": 1.22, "iao_charge_in_the_clean_stack": 1.23}, {"atom": "O97", "bonds_angstrom": {"Al170": 1.798, "Al165": 1.878, "Ga9": 1.938}, "bond_angles_degrees": [105.8, 112.3, 135.2], "iao_charge": -0.85, "iao_charge_in_the_clean_stack": -0.84}, {"atom": "Al187", "bonds_angstrom": {"O99": 1.742, "O92": 1.788, "O251": 1.793, "O249": 1.972}, "bond_angles_degrees": [88.4, 98.3, 99.7, 115.9, 117.2, 124.3], "iao_charge": 1.32, "iao_charge_in_the_clean_stack": 1.32}], "new_bonds_angstrom": {"Ga16–O88": 2.08, "Zn49–O88": 2.14, "Al146–O213": 2.24, "Al152–N271": 1.94, "Al155–N271": 1.94, "Al173–N271": 1.78, "Al187–O249": 1.97, "Al190–N271": 1.93}, "broken_bonds_angstrom": {"Zn49–O80": 2.47, "O88–Al155": 3.43, "O97–Al187": 2.44}, "largest_move_of_a_host_atom_angstrom": {"within 5 Å": 0.85, "beyond": 0.82}, "localised_orbitals": [{"eV": 0.44, "spin": "both", "filling": 1.0, "share_on_the_near_atoms": 0.53, "largest_shares": {"N271": 0.21, "O207": 0.12, "O120": 0.11, "O123": 0.05}}, {"eV": 1.59, "spin": "both", "filling": 1.0, "share_on_the_near_atoms": 0.96, "largest_shares": {"N271": 0.64}}], "included_correction_for_periodic_images_eV": 0.08, "near_atoms_angstrom": {"N271": [-0.1, 0.12, -0.02], "Al173": [1.58, 0.5, 0.45], "Al190": [-0.07, -0.15, -1.92], "Al152": [-1.47, -1.25, 0.01], "Al155": [-0.5, 0.31, 1.87], "O120": [1.33, 0.29, 2.14], "O99": [-2.27, -0.04, 1.26], "O201": [-1.55, -1.1, -1.77], "O111": [1.08, -1.57, -1.88], "O197": [-0.29, -2.62, 0.48], "O235": [1.77, 2.11, -0.35], "O107": [-0.55, 1.55, -2.31], "Al144": [0.31, 2.63, -1.27], "O108": [2.97, -0.43, -0.08], "O252": [-0.6, 2.0, 2.46], "O94": [-0.66, -1.27, 2.99], "Al142": [0.68, -3.21, -0.99], "Al148": [0.05, -2.91, 2.25], "Al187": [-3.59, 1.05, 0.95], "Al170": [-0.93, 3.47, 1.55], "O251": [-3.79, 2.0, -0.57], "O97": [-2.71, 3.29, 1.4], "Zn49": [0.45, -1.26, 4.62], "O249": [-4.92, -0.23, 0.25], "Al165": [-3.13, 3.84, -0.35], "Zn51": [-0.93, 2.29, 4.39], "O109": [2.33, -1.51, 4.46], "O88": [-0.16, 0.69, 5.27], "O92": [-4.49, 1.61, 2.38], "O80": [0.36, -3.63, 3.94], "Ga9": [-3.6, 3.35, 3.11], "In32": [2.53, -3.78, 3.94], "Ga15": [-1.56, -0.07, 6.19], "Ga16": [1.53, 1.47, 6.2], "O63": [-0.56, -1.69, 6.36], "In26": [-1.0, -5.27, 4.02]}}, "change of HSE06's formation energy in a cell of twice the area, eV": -0.02, "higher_forms_without_the_electronic_search": {"r²SCAN": [{"eV_higher": 0.47, "net_spin_moment_mu_B": 0, "new_bonds_angstrom": {"Al144–N271": 2.07, "Al152–N271": 1.93, "Al173–N271": 1.76, "Al190–N271": 1.87}}, {"eV_higher": 0.72, "net_spin_moment_mu_B": 0, "new_bonds_angstrom": {"Ga16–O88": 2.06, "Zn49–O88": 2.16, "Al144–N271": 1.99, "Al152–O207": 1.79, "Al155–N271": 1.95, "Al162–O239": 2.01, "Al173–N271": 1.78, "Al187–O249": 1.89, "Al190–N271": 1.86}, "broken_bonds_angstrom": {"Zn49–O80": 2.41, "O88–Al155": 3.66, "O97–Al187": 2.79, "O99–Al152": 2.88, "Al156–O210": 2.41, "Al159–O249": 2.33, "Al162–O207": 2.66, "Al165–O222": 2.56}}]}}], "to_add_to_HSE06's_formation_energies_eV": {"with O from amorphous Al₂O₃ that is in equilibrium with the element Al": -5.0}, "agreement_of_the_functionals": {"formation_energies_of_one_sign": "4 of 7"}, "run_times": ["r²SCAN relaxation in our DFT code (270 atoms): 71 s on 16 vCPUs (AMD EPYC).", "search of the defect's forms with the learned potential PET-MAD, 2 runs (270 atoms): 442 to 471 s each on 16 vCPUs (Intel Xeon).", "r²SCAN single point with a search for lower states in our DFT code (270 atoms): 135 s on 16 vCPUs (AMD EPYC).", "r²SCAN rough single points on the proposed forms in our DFT code, 4 runs (270 atoms): 43 to 193 s each on 16 vCPUs (AMD EPYC 9755).", "r²SCAN relaxation in our DFT code, 63 runs (270 atoms): 11 to 44 s each on one H100.", "relaxations with a learned potential, and not DFT, 11 runs (270 atoms): 11 to 20 s each on one shared H100.", "r²SCAN single point with a search for lower states in our DFT code, 10 runs (270 atoms): 14 to 31 s each on one H100.", "HSE06 relaxation in our DFT code (270 atoms): 19 s on one H200.", "HSE06 single point with a search for lower states in our DFT code (270 atoms): 35 s on one H200.", "HSE06 relaxation in our DFT code, 16 runs (270 to 540 atoms): 18 to 150 s each on one H100.", "HSE06 single point with a search for lower states in our DFT code, 13 runs (270 atoms): 40 to 208 s each on one H100.", "HISS single point with a search for lower states in our DFT code, 8 runs (270 atoms): 57 to 141 s each on one H100.", "TASK single point with a search for lower states in our DFT code, 7 runs (270 atoms): 14 to 37 s each on one H100.", "TASK single point with a search for lower states in our DFT code (270 atoms): 129 s on 16 vCPUs (AMD EPYC).", "HSE06 relaxation in our DFT code (540 atoms): 555 s on 60 vCPUs (Intel Xeon)."]}